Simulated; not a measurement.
{"formula": "BaAg2SiSeS3", "space_group": "P1", "property": "Seebeck coefficient against doping and temperature", "of": {"carriers": "electrons"}, "method": {"name": "Boltzmann equation at a constant relaxation time, on r²SCAN's bands with spin–orbit coupling", "program": "The DFT code and BoltzTraP2 26.3.1", "known_error": "In our only tests with gaps over 1 eV in r²SCAN, on three oxides and TiCoSb, whose gaps reach 2.2 eV, it fell short of all 14 measured coefficients, typically by a third."}, "notes": ["BoltzTraP2 interpolated the bands from 375 k-points that symmetry leaves distinct, and misses further points near the edges by about 1 meV.", "Each mass is that of one parabolic band with as many electrons and the same conductivity or Seebeck coefficient.", "The values without an axis are for grains of all orientations side by side. In so low a symmetry the axes are the conductivity's principal ones, which are found anew at each doping and temperature.", "While one sign of carrier conducts, the coefficient depends on how the relaxation time changes with energy, and not on its length. The second set of values has scattering in proportion to the density of states, which in doped crystals missed measurements by more, nearly always falling short, and sometimes had the wrong sign.", "Doping only moves the Fermi level in the static crystal's bands, which is crude at 10²¹ per cm³. Phonon drag and polarons are left out, and whether the crystal can be so doped or so heated isn't calculated.", "The remaining notes are on the crystal's structure and ground state.", "r²SCAN puts Cu's and Ag's filled d levels too high, so such a compound's gap is typically 0.6 to 1.1 eV too narrow, and can close."], "caution": "Some of these results are doubtful; see the notes after them.", "structure": {"cell": {"a": 6.281, "b": 6.321, "c": 6.324, "alpha": 112.42, "beta": 115.09, "gamma": 100.22}, "sites": [["Ag", "1a", 0, 0, 0], ["Ag", "1a", 0.4065, 0.3794, 0.0031], ["Ba", "1a", 0.1975, 0.6912, 0.4895], ["Si", "1a", 0.7175, 0.2086, 0.5144], ["Se", "1a", 0.3735, 0.8588, 0.1276], ["S", "1a", 0.0491, 0.1761, 0.514], ["S", "1a", 0.6756, 0.5319, 0.5027], ["S", "1a", 0.7337, 0.2253, 0.8648]], "relaxed_in": "r²SCAN", "starting_structure": "a calculated one from the Open Quantum Materials Database"}, "values": {"net_doping_per_cm3": [1e+18, 1e+19, 1e+20, 1e+21], "seebeck_coefficient_microvolt_per_K": {"300 K": [-332, -151, -46, null], "600 K": [-427, -236, -96, null], "900 K": [-494, -301, -143, null]}, "seebeck_coefficient_with_scattering_by_density_of_states_microvolt_per_K": {"300 K": [-281, -110, -7, null], "600 K": [-368, -179, -26, null], "900 K": [-420, -225, -55, null]}, "seebeck_coefficient_by_axis_microvolt_per_K": {"best conducting": {"300 K": [-333, -152, -46, null], "600 K": [-427, -236, -92, null], "900 K": [-491, -297, -135, null]}, "second": {"300 K": [-333, -152, -46, null], "600 K": [-427, -236, -97, null], "900 K": [-496, -302, -146, null]}, "third": {"300 K": [-331, -150, -48, null], "600 K": [-426, -236, -104, null], "900 K": [-498, -306, -154, null]}}, "conductivity_over_relaxation_time_1e18_per_ohm_m_s": {"300 K": [0.1, 0.97, 8.3, null], "600 K": [0.093, 0.92, 7.9, null], "900 K": [0.084, 0.82, 7.1, null]}, "conductivity_over_relaxation_time_by_axis_1e18_per_ohm_m_s": {"best conducting": {"300 K": [0.13, 1.3, 11, null], "600 K": [0.13, 1.2, 11, null], "900 K": [0.11, 1.1, 9.4, null]}, "second": {"300 K": [0.1, 0.99, 8.4, null], "600 K": [0.095, 0.93, 8.0, null], "900 K": [0.086, 0.84, 7.3, null]}, "third": {"300 K": [0.064, 0.62, 5.0, null], "600 K": [0.059, 0.57, 4.9, null], "900 K": [0.053, 0.52, 4.6, null]}}, "undoped_seebeck_coefficient_microvolt_per_K": {"600 K": -268, "900 K": -174}, "undoped_seebeck_coefficient_with_scattering_by_density_of_states_microvolt_per_K": {"600 K": -599, "900 K": -387}, "undoped_seebeck_coefficient_by_axis_microvolt_per_K": {"best conducting": {"600 K": -335, "900 K": -214}, "second": {"600 K": -224, "900 K": -145}, "third": {"600 K": -206, "900 K": -141}}, "undoped_conductivity_over_relaxation_time_1e18_per_ohm_m_s": {"600 K": 1.7e-05, "900 K": 0.0016}, "undoped_conductivity_over_relaxation_time_by_axis_1e18_per_ohm_m_s": {"best conducting": {"600 K": 2.2e-05, "900 K": 0.0021}, "second": {"600 K": 1.8e-05, "900 K": 0.0017}, "third": {"600 K": 1.1e-05, "900 K": 0.0011}}, "undoped_carriers_of_each_sign_per_cm3": {"600 K": 110000000000000.0, "900 K": 1.2e+16}, "fermi_level_above_the_conduction_band_bottom_eV": {"300 K": [-0.03, 0.05, 0.24, null], "600 K": [-0.12, 0.01, 0.22, null], "900 K": [-0.24, -0.06, 0.19, null]}, "conductivity_mass_in_electron_masses": {"300 K": [0.28, 0.29, 0.34, null], "600 K": [0.3, 0.31, 0.36, null], "900 K": [0.34, 0.34, 0.4, null]}, "seebeck_mass_in_electron_masses": {"300 K": [0.28, 0.29, 0.33, null], "600 K": [0.3, 0.3, 0.37, null], "900 K": [0.34, 0.34, 0.41, null]}, "highest_power_factor_over_relaxation_time_1e10_W_per_m_K2_s": {"300 K": 2.5, "600 K": 8.5, "900 K": 16}, "doping_at_that_power_factor_per_cm3": {"300 K": 3e+20, "600 K": 3e+20, "900 K": 3e+20}, "seebeck_coefficient_at_that_power_factor_microvolt_per_K": {"300 K": -38, "600 K": -69, "900 K": -102}, "with_a_coefficient_of_at_least_100_microvolt_per_K": {"highest_power_factor_over_relaxation_time_1e10_W_per_m_K2_s": {"300 K": 2.3, "600 K": 7.2}, "doping_at_that_power_factor_per_cm3": {"300 K": 1e+19, "600 K": 9e+19}, "seebeck_coefficient_at_that_power_factor_microvolt_per_K": {"300 K": -136, "600 K": -100}}, "gap_of_these_bands_eV": 1.23}, "ground_state": {"method": "r²SCAN", "program": "dft", "energy_above_hull_meV_per_atom": 6, "magnetic_order": "none"}, "notes_on_the_results": {"notes": ["The bands have a gap of 1.23 eV, against a gap of 1.23 eV without spin–orbit coupling.", "Within 0.3 eV of their bottom, the conduction bands have minima at Γ (one valley) and at the zone-boundary point k = (0.5, 0.5, −0.5) (one valley, 0.29 eV higher). Here k is in the reciprocal axes of the conventional cell. Valleys with a barrier of under 15 meV between them count as one.", "The undoped values hang on the gap, and the coefficient above all on the assumption that electrons and holes have the same relaxation time. At 600 and 900 K they hold only for a perfect crystal, since a real one's defects can outnumber so few carriers. At 600 K the coefficient can be tens of μV/K off, since the sums count no state over 18 kT from the Fermi level. At 300 K the gap is too wide for the sums to give them.", "A null Seebeck coefficient at one doping is where the Fermi level would lie over 0.5 eV beyond the gap, which wasn't calculated.", "The highest power factor is sought among the dopings of 10¹⁷ to 10²¹ per cm³ that give the coefficient the carriers' own sign, and leave the Fermi level within 0.5 eV of the gap. At 300 and 600 K its coefficient is under 100 μV/K in size, so the carriers' own conduction of heat would leave a poor thermoelectric."]}, "run_times": {"this_property": ["r²SCAN+SOC single point with band energies, 3 runs (8 atoms, 4×4×4 k-mesh): from 45 s (bands at 112 k-points) to 86 s (bands at 139 k-points) on 16 vCPUs (Intel Xeon), summing to 3.4 min.", "BoltzTraP2, band interpolation and Boltzmann transport (8 atoms, 6 bands, 375 irreducible k-points): 9 s on 4 vCPUs (AMD EPYC).", "BoltzTraP2, band interpolation and search for valleys (8 atoms, 6 bands, 375 irreducible k-points): 6 s on 4 vCPUs (AMD EPYC).", "Together these used 55 vCPU-minutes."]}}